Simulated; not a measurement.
{"formula": "Na2SrCoV2O8", "space_group": "P2_1/c", "property": "electric field gradients and quadrupole couplings", "method": {"name": "r²SCAN+U (U = 2.3 eV on Co and 1 eV on V)", "program": "dft", "known_error": "In our tests on 74 crystals, none a known magnet or with a U, 83 quadrupole couplings lay typically 10% from the measured ones, but small ones can be far off, and in four salts with nearly degenerate d orbitals Fe's Mössbauer splittings were mostly 1.6 to 3 times too large."}, "notes": ["The gradients are for atoms at rest. Vzz is the tensor's principal value of largest size. A coupling is the size of eQVzz/h, for the isotope's tabulated quadrupole moment Q (Stone, IAEA, INDC(NDS)-0833, 2021). A site's number counts its element's sites in the structure's order.", "The gradients are those of the magnetic state, whose order, uneven filling of the orbitals or slight distortion can give a site a gradient or an asymmetry that the structure's symmetry forbids. Where it makes a site's atoms differ, the largest is given. An NQR line leaves out the hyperfine field of that order, which would split it.", "The remaining notes are on the crystal's structure and ground state.", "In our tests on oxides, the gap in r²SCAN with a U missed measured ones by 0.5 eV on average, and was about as often too wide as too narrow.", "r²SCAN+U can choose the wrong magnetic order, or give one to a crystal that really has none."], "caution": "Some of these results are doubtful; see the notes after them.", "values": {"sites": {"Na1": {"Vzz_1e21_V_per_m2": 1.38, "asymmetry": 0.63, "Vzz_axis": "at 87° to its shortest bond (to O)", "isotope": "23Na", "quadrupole_coupling_size_MHz": 3.48, "highest_NQR_line_MHz": 1.85}, "Na2": {"Vzz_1e21_V_per_m2": 1.32, "asymmetry": 0.23, "Vzz_axis": "at 78° to its shortest bond (to O)", "isotope": "23Na", "quadrupole_coupling_size_MHz": 3.31, "highest_NQR_line_MHz": 1.67}, "Sr": {"Vzz_1e21_V_per_m2": 5.13, "asymmetry": 0.43, "isotope": "87Sr", "quadrupole_coupling_size_MHz": 37.8, "highest_NQR_line_MHz": 6.2}, "Co1": {"Vzz_1e21_V_per_m2": 9.22, "asymmetry": 0.46, "isotope": "59Co", "quadrupole_coupling_size_MHz": 93.6, "highest_NQR_line_MHz": 19.6}, "Co2": {"Vzz_1e21_V_per_m2": 8.36, "asymmetry": 0.87, "isotope": "59Co", "quadrupole_coupling_size_MHz": 84.9, "highest_NQR_line_MHz": 16.7}, "V1": {"Vzz_1e21_V_per_m2": 2.91, "asymmetry": 0.96, "isotope": "51V", "quadrupole_coupling_size_MHz": 3.65, "highest_NQR_line_MHz": 0.705}, "V2": {"Vzz_1e21_V_per_m2": -2.44, "asymmetry": 0.46, "isotope": "51V", "quadrupole_coupling_size_MHz": 3.06, "highest_NQR_line_MHz": 0.642}, "O1": {"Vzz_1e21_V_per_m2": 3.03, "asymmetry": 0.19, "isotope": "17O", "quadrupole_coupling_size_MHz": 1.88, "highest_NQR_line_MHz": 0.56}, "O2": {"Vzz_1e21_V_per_m2": 3.12, "asymmetry": 0.29, "isotope": "17O", "quadrupole_coupling_size_MHz": 1.93, "highest_NQR_line_MHz": 0.57}, "O3": {"Vzz_1e21_V_per_m2": 3.19, "asymmetry": 0.18, "isotope": "17O", "quadrupole_coupling_size_MHz": 1.97, "highest_NQR_line_MHz": 0.589}, "O4": {"Vzz_1e21_V_per_m2": -1.22, "asymmetry": 0.79, "isotope": "17O", "quadrupole_coupling_size_MHz": 0.755, "highest_NQR_line_MHz": 0.207}, "O5": {"Vzz_1e21_V_per_m2": 1.21, "asymmetry": 0.68, "isotope": "17O", "quadrupole_coupling_size_MHz": 0.751, "highest_NQR_line_MHz": 0.21}, "O6": {"Vzz_1e21_V_per_m2": 3.16, "asymmetry": 0.28, "isotope": "17O", "quadrupole_coupling_size_MHz": 1.95, "highest_NQR_line_MHz": 0.578}, "O7": {"Vzz_1e21_V_per_m2": 3.07, "asymmetry": 0.2, "isotope": "17O", "quadrupole_coupling_size_MHz": 1.9, "highest_NQR_line_MHz": 0.565}, "O8": {"Vzz_1e21_V_per_m2": 2.8, "asymmetry": 0.28, "isotope": "17O", "quadrupole_coupling_size_MHz": 1.74, "highest_NQR_line_MHz": 0.513}}}, "structure": {"cell": {"a": 13.637, "b": 5.474, "c": 9.556, "beta": 89.85}, "sites": [["Na", "4e", 0.0835, 0.0228, 0.3164], ["Na", "4e", 0.4171, 0.5361, 0.149], ["Sr", "4e", 0.2491, 0.5611, 0.458], ["Co", "2a", 0, 0, 0], ["Co", "2b", 0.5, 0, 0], ["V", "4e", 0.1348, 0.0193, 0.6478], ["V", "4e", 0.365, 0.0387, 0.315], ["O", "4e", 0.0733, 0.0092, 0.8047], ["O", "4e", 0.0832, 0.6909, 0.037], ["O", "4e", 0.1201, 0.1878, 0.0832], ["O", "4e", 0.2463, 0.0332, 0.3634], ["O", "4e", 0.2519, 0.5599, 0.1816], ["O", "4e", 0.3823, 0.0037, 0.1367], ["O", "4e", 0.4154, 0.1879, 0.8638], ["O", "4e", 0.4252, 0.6871, 0.9054]], "relaxed_in": "r²SCAN+U (U = 2.3 eV on Co and 1 eV on V)", "starting_structure": "a measured one from the Crystallography Open Database"}, "ground_state": {"method": "r²SCAN+U", "program": "dft", "energy_above_hull_meV_per_atom": 0, "magnetic_order": "ferromagnetic", "kind_of_order_is_decided_in_this_method": false}, "notes_on_the_results": {"notes": ["Where the asymmetry is near 1, Vzz's sign and axis say little.", "The remaining notes are on the crystal's structure and ground state.", "The magnetic order is undecided, since the lowest states are too close to rank with confidence.", "The electrons with a U may settle in several states, and this is the lowest that a search found in this cell."]}, "run_times": {"this_property": ["r²SCAN+U single point with electric field gradients (56 atoms, 60 k-points, spin-polarised): 1.8 min on 16 vCPUs (AMD EPYC)."]}}